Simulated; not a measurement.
{"formula": "BP", "space_group": "F-43m", "property": "relaxed structure and ground state", "method": {"name": "AM05", "program": "VASP 6.6.1", "in_general": "The crystal is relaxed with density functional theory in VASP, a plane-wave PAW code, using AM05, a GGA functional, with spin. DFT starts from a learned potential's guess (PET-MAD or PET-OMat) where that lies near the starting structure, and from the starting structure too where the guess goes far. A few collinear magnetic orders are tried wherever a moment survives, and the relaxation keeps the starting symmetry unless such an order lowers it. All this is at 0 K, for perfectly ordered crystals, without zero-point energy, spin–orbit coupling, a Hubbard U or long-range dispersion forces. VASP gives the energies, forces and stresses, and our own optimiser moves the atoms and the cell, with the stress corrected for the finite cutoff."}, "values": {"volume_Å3_per_atom": 11.54, "density_g_per_cm3": 3.01, "formation_energy_eV_per_atom": -0.433, "band_gap_eV": 1.13, "least_direct_gap_eV": 3.35, "magnetic_order": "none"}, "structure": {"cell": {"a": 4.519}, "sites": [["B", "4a", 0, 0, 0], ["P", "4c", 0.25, 0.25, 0.25]], "relaxed_in": "AM05", "starting_structure": "a measured one from the Crystallography Open Database", "before_relaxation": {"space_group": "F-43m", "cell": {"a": 4.55}, "sites": [["B", "4a", 0, 0, 0], ["P", "4c", 0.25, 0.25, 0.25]]}}, "measured": ["Measured at an unlisted temperature: a = 4.538 Å (Wyckoff, Crystal Structures, volume 1, 1963; COD 9008835). The relaxed volume is 1.2% smaller.", "The calculation began from the structure of COD 1541726 (Nature (London) 179, 1075, 1957)."], "notes_on_the_results": {"notes": ["Relaxed BP: space group F-43m, 2 atoms in the primitive cell, 11.54 Å³ per atom, 3.01 g/cm³", "Neighbours: B has 4 P at 1.96 Å. P has 4 B at 1.96 Å.", "Formation energy: −0.433 eV per atom, from α-rhombohedral B (space group R-3m) and black P (space group Cmce; measured enthalpies start from red P or else from white P, which lies higher).", "Magnetism: no moments survive from a start with parallel spins.", "Band gap (AM05): 1.13 eV, indirect, from Γ to a point near k = (0.82, 0, 0). The least direct gap is 3.35 eV, at Γ. Here k is in the reciprocal axes of the conventional cell."]}, "run_times": {"this_calculation": ["VASP, AM05 single point, 2 runs (2 atoms): 4 s (10×10×10 k-mesh) and 5 s (6×6×6 k-mesh, spin-polarised, light settings) on 16 vCPUs.", "The learned potential PET-OMat, finite-difference Hessian to precondition DFT's relaxation (2 atoms): 8 s on 4 vCPUs (AMD EPYC).", "VASP, AM05 relaxation (2 atoms, 6×6×6 k-mesh, 3 steps): 8 s on 16 vCPUs (AMD EPYC).", "VASP, AM05 single point with band energies (2 atoms, 7×7×7 k-mesh, bands at 116 k-points): 10 s on 16 vCPUs (AMD EPYC).", "Together these used 7.7 vCPU-minutes."]}}